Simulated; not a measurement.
{"formula": "Fe2NiPd", "space_group": "I4/mmm", "property": "relaxed structure and formation energy", "method": {"name": "r²SCAN", "program": "dft", "known_error": "On magnetic metals in our tests, it missed measured formation enthalpies by 0.08 eV per atom and volumes by 2% on average. Its competing phases and elements may have used any of our builds. Put on one zero, their energies agreed within 0.13 meV per atom in nine of ten, but about one magnetic run in fifty ended in another state."}, "notes": ["A learned potential took the relaxation's first steps, and DFT finished it. No distortion of lower symmetry was looked for, except any that an order of spins or orbitals brings, so the crystal may be unstable against one.", "The hull is built from a list of measured and predicted phases of these elements, in the same method. Most of those were relaxed by a learned potential and then loosely by DFT, which in a few left the potential's cell as it was.", "In our tests the cohesive energies of 22 transition metals missed by 0.4 eV per atom on average, and a compound carries its elements' errors in proportion.", "The states at the Fermi level are averaged over about 0.1 eV.", "The formation energy is relative to ferromagnetic bcc Fe, ferromagnetic fcc Ni and fcc Pd (ferromagnetic in r²SCAN, unlike the real metal; the moments lower that metal by about 10 meV per Pd atom).", "Our list of phases has no other structure of this formula, so none was compared.", "r²SCAN puts the magnetic metals Cr, Fe and Co too low in energy beside many of their compounds, so one that has been made can seem unstable, most of all where that element is among its competing phases. In our tests, the formation energies of CoSb, Co₂P, Zr₂Co, HfCo₂, FeGe, FeSi and Cr₃Si lay about 0.1 to 0.2 eV per atom above measured ones, but those of Pt's alloys with Cr or Fe (CrPt₃, FePt, FePt₃ and Fe₃Pt) lay about as far below.", "r²SCAN can give a metal moments that are too large, or that the real one lacks, and can choose the wrong order."], "structure": {"cell": {"a": 3.671, "c": 7.4}, "sites": [["Fe", "4d", 0, 0.5, 0.25], ["Ni", "2a", 0, 0, 0], ["Pd", "2b", 0, 0, 0.5]], "relaxed_in": "r²SCAN", "before_relaxation": {"source": "a calculated one from the Alexandria database", "space_group": "I4/mmm", "cell": {"a": 3.678, "c": 7.465}, "sites": [["Fe", "4d", 0, 0.5, 0.25], ["Ni", "2a", 0, 0, 0], ["Pd", "2b", 0, 0, 0.5]]}}, "values": {"formation_energy_eV_per_atom": -0.086, "energy_above_hull_meV_per_atom": 30, "cohesive_energy_eV_per_atom": 4.61, "band_gap_eV": 0.0, "states_at_fermi_level_per_eV_per_atom": 0.62, "unenhanced_sommerfeld_coefficient_mJ_per_K2_per_mol_of_atoms": 1.47, "density_g_per_cm3": 9.22, "volume_Å3_per_atom": 12.47, "magnetic_order": "ferromagnetic", "kind_of_order_is_decided_in_this_method": true, "net_moment_μB_per_formula_unit": 7.02, "dimensions_of_bonding": 3, "is_polar": false, "nearest_neighbours_Å": {"Fe–Fe": 2.6, "Ni–Pd": 2.6}, "neighbours": {"Fe": "4 Fe at 2.60 Å, 4 Ni at 2.61 Å and 4 Pd at 2.61 Å [cuboctahedron]", "Ni": "4 Pd at 2.60 Å and 8 Fe at 2.61 Å [cuboctahedron]", "Pd": "4 Ni at 2.60 Å and 8 Fe at 2.61 Å [cuboctahedron]"}, "shortest_distances_of_other_pairs_Å": {"Ni–Ni": 3.67, "Pd–Pd": 3.67}, "lowest_mixture_of_other_formulas": [{"formula": "FeNi", "space_group": "P4/mmm", "share_of_atoms": 0.464, "formation_energy_eV_per_atom": -0.105, "structure_is_from": "the Materials Project"}, {"formula": "FePd2", "space_group": "I4/mmm", "share_of_atoms": 0.375, "formation_energy_eV_per_atom": -0.161, "structure_is_from": "Alexandria"}, {"formula": "Fe8Ni", "space_group": "I4/mmm", "share_of_atoms": 0.161, "formation_energy_eV_per_atom": -0.044, "structure_is_from": "Alexandria"}], "energy_above_that_mixture_meV_per_atom": 30}, "run_times": {"relaxation_and_ground_state": ["The learned potential PET-OMat, first guess at the structure, which DFT may not use (4 atoms): 7 s on 4 vCPUs (Intel Xeon).", "r²SCAN single point, 10 runs: from 5 s (4 atoms, 864 k-points, light settings) to 32 s (8 atoms, 968 k-points, spin-polarised) on 4 vCPUs, summing to 2.2 min.", "r²SCAN single point, 4 runs (spin-polarised, light settings): from 6 s (8 atoms, 512 k-points) to 16 s (16 atoms, 216 k-points) on 16 vCPUs (AMD EPYC), summing to 51 s.", "r²SCAN relaxation (4 atoms, 800 k-points, spin-polarised, 6 steps): 16 s on 4 vCPUs (AMD EPYC).", "r²SCAN relaxation, 2 runs (spin-polarised, 6 steps): 10 s (8 atoms, 384 k-points) and 23 s (4 atoms, 4,500 k-points) on 16 vCPUs (AMD EPYC).", "r²SCAN single point (8 atoms, 432 k-points, spin-polarised, light settings): 31 s on 4 vCPUs (AMD EPYC).", "r²SCAN relaxation, 2 runs (8 atoms, 384 k-points, spin-polarised): 13 s (2 steps) and 65 s (9 steps) on 16 vCPUs (AMD EPYC).", "r²SCAN single point with band energies (4 atoms, 4,500 k-points, bands at 336 k-points, spin-polarised): 16 s on 16 vCPUs (AMD EPYC).", "Together these used 60 vCPU-minutes."]}}